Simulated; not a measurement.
{"formula": "Na2LiPaSe4", "space_group": "P2/m", "property": "Bader charges", "method": {"name": "r²SCAN+rVV10, with Bader's analysis of the density", "program": "our DFT code", "known_error": "In our tests on over 100 crystals, our DFT code's and VASP's mean charges of an element differed by 0.01 e in the median, and by about 0.3 e at most, in perchlorates, where our DFT code's match a calculation with all the electrons."}, "notes": ["A Bader charge is not an oxidation state: in a salt it's usually smaller, and in an alloy it also counts how the atoms share the space.", "Our own script averages the atoms' charges, and gives any maximum of the density on a bond between two like atoms of a non-metal or metalloid to those atoms.", "The values leave out spin–orbit coupling.", "The remaining notes are on the crystal's structure and ground state.", "Few compounds of Pa have been made, so a missing competing phase is likelier than usual.", "The gap in r²SCAN+rVV10 is typically 20 to 30% too narrow, by our tests.", "With spin–orbit coupling a gap in r²SCAN+rVV10 is usually too narrow, so it needn't be nearer the real one than the gap without."], "values": {"mean_charges_e": {"Na": 0.86, "Li": 0.9, "Pa": 2.17, "Se": -1.2}, "mean_basin_volumes_Å3": {"Na": 9.5, "Li": 4.0, "Pa": 19.9, "Se": 37.7}}, "structure": {"cell": {"a": 6.837, "b": 4.17, "c": 7.143, "beta": 108.16}, "sites": [["Na", "1a", 0, 0, 0], ["Na", "1e", 0.5, 0.5, 0], ["Li", "1f", 0, 0.5, 0.5], ["Pa", "1g", 0.5, 0, 0.5], ["Se", "2m", 0.2535, 0, 0.7273], ["Se", "2n", 0.2579, 0.5, 0.2739]], "relaxed_in": "r²SCAN+rVV10", "starting_structure": "a calculated one from the Alexandria database"}, "ground_state": {"method": "r²SCAN+rVV10", "program": "our DFT code", "energy_above_hull_meV_per_atom": 23, "magnetic_order": "none"}, "run_times": {"this_property": ["Our DFT code, r²SCAN+rVV10 single point with Bader charges (8 atoms, 210 k-points): 15 s on 4 vCPUs (AMD EPYC)."]}}